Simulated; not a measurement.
{"formula": "Hg4ZnTe5", "space_group": "R3m", "property": "orbital make-up of the electronic states", "method": {"name": "r²SCAN+rVV10, with Löwdin's projections of the states", "program": "our DFT code", "known_error": "In our tests on 61 crystals, our DFT code and VASP agreed within 0.05 eV on a centre and 1 point on a share nine times in ten, but another choice of orbitals often changes a share by 10 to 60% of itself, and typically moves a centre by 0.1 eV, or by 0.3 for an early metal's d and 0.7 for a metal's p."}, "notes": ["Our DFT code projects the states on free atoms' orbitals, made orthogonal by Löwdin's method, and our own script averages over energy, so counts and shares are approximate.", "A shell's centre is the mean energy of the middle 80% of its filled states, over all its element's atoms, and its marks are the means around their 10% and 90% points. Its count includes its share of the bonds, so a formally empty shell has one too.", "In our tests against measurement (in arXiv:1505.05245 and arXiv:2007.11150), r²SCAN put the d states of Zn and Cd 1.6 to 3.2 eV too high.", "Energies are from the Fermi level, and states are counted down to −17 eV. A shell may have gaps between its marks, so its centre is a mean and needn't be a level. Weight in a distant band can pull a mark far out, and the centre too.", "Densities of states are of both spins, and are converged to about 5%, except beside narrow peaks and in dips. Those at the Fermi level are averaged over about 0.1 eV, so beside a steep edge they take in its tail.", "The rest of the states lies in shells that aren't named, such as most elements' outer s, or in no orbital, as between the atoms. Most metals' empty p shells aren't projected on, so their neighbours' counts and shares take in part of that weight.", "These states are calculated without spin–orbit coupling, which would split Hg 5d and Te 5p."], "caution": "The crystal's structure or ground state is in some doubt; see the notes after the results.", "values": {"filled_shells": {"Hg 5d": {"electrons_per_atom": 10.0, "centre_eV": -7.13, "lower_mark_eV": -7.4, "upper_mark_eV": -6.3}, "Zn 3d": {"electrons_per_atom": 10.0, "centre_eV": -7.31, "lower_mark_eV": -7.4, "upper_mark_eV": -7.1}, "Te 5s": {"electrons_per_atom": 1.9, "centre_eV": -11.42, "lower_mark_eV": -11.9, "upper_mark_eV": -7.2}, "Te 5p": {"electrons_per_atom": 4.9, "centre_eV": -2.59, "lower_mark_eV": -6.1, "upper_mark_eV": -0.9}}, "states_at_the_fermi_level_per_eV_per_atom": 0.003, "mean_states_per_eV_per_atom_in_ranges_from_the_fermi_level": {"−1.5 to 0 eV": 0.48, "−0.3 to 0 eV": 0.094, "0 to 0.3 eV": 0.001, "0 to 1.5 eV": 0.062}, "shares_at_the_fermi_level_percent": {"Te 5p": 88, "Hg 5d": 9, "the rest": 3}, "states_at_the_fermi_level_per_eV_per_atom_of_its_element": {"Hg 5d": 0.001, "Zn 3d": 0.0, "Te 5s": 0.0, "Te 5p": 0.005}}, "structure": {"cell": {"a": 4.548, "c": 55.91}, "sites": [["Hg", "3a", 0, 0, 0], ["Hg", "3a", 0, 0, 0.1967], ["Hg", "3a", 0, 0, 0.4015], ["Hg", "3a", 0, 0, 0.5984], ["Zn", "3a", 0, 0, 0.7998], ["Te", "3a", 0, 0, 0.1462], ["Te", "3a", 0, 0, 0.3513], ["Te", "3a", 0, 0, 0.5482], ["Te", "3a", 0, 0, 0.7527], ["Te", "3a", 0, 0, 0.9497]], "relaxed_in": "r²SCAN+rVV10", "starting_structure": "a calculated one from the Materials Project"}, "ground_state": {"method": "r²SCAN+rVV10", "program": "our DFT code", "energy_above_hull_meV_per_atom": 14, "magnetic_order": "none"}, "notes_on_the_results": {"notes": ["Within 1.5 eV of the Fermi level the density of states, per eV and atom and averaged over about 0.1 eV, is highest (0.89) at the lower end of that range. Unaveraged, it is under 0.002, as in a gap or a very light band, from about +0.01 to +0.31 eV.", "The remaining notes are on the crystal's structure and ground state.", "The ground state's bands, in r²SCAN+rVV10, touch or overlap only slightly, and that functional can close a real gap."]}, "run_times": {"this_property": ["Our DFT code, r²SCAN+rVV10 single point with density of states (10 atoms, 9×9×9 k-mesh, 17×17×17 k-mesh for the density of states): 2.8 min on 16 vCPUs (AMD EPYC)."]}}